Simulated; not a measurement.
{"formula": "PbPo", "space_group": "Fm-3m", "property": "large polarons", "method": {"name": "r²SCAN+rVV10, by Fröhlich's model and Feynman's solution of it, from the band masses, the Born charges and the vibrations at Γ, with the response to a field in r²SCAN", "program": "dft", "known_error": "In our tests on six simple semiconductors and halides, the electrons' coupling lay within 20% of the value that follows from measurements in five (listed by Devreese, arXiv:cond-mat/0004497) and was half of it in CuCl (whose measured phonon we took from memory), and holes, edges of d or f bands and compounds of Pb, Bi or Po weren't tested."}, "notes": ["Spin–orbit coupling is left out. Where an edge is made of the levels of Pb or Po, other than s levels, it can change that carrier's mass severalfold, and the other values change with the mass.", "Masses are in electron masses, at the polar phonons' energy from each band edge, and α is the Fröhlich coupling. The model leaves out short-range forces, which can trap a carrier whatever its α.", "The remaining notes are on the crystal's structure and ground state.", "Rough estimates, from structures that learned potentials relaxed, put some other structures of this formula higher, and DFT didn't calculate them.", "Nearly all the compounds of Po from which the hull is built are copies of like elements' compounds, so a missing competing phase is likelier than usual.", "Without spin–orbit coupling, the gap in r²SCAN+rVV10 of a compound of Pb, Bi or Po can be far wider than the real one, as it is in PbTe and Bi₂Te₃.", "With spin–orbit coupling a gap in r²SCAN+rVV10 is usually too narrow, so it needn't be nearer the real one than the gap without."], "caution": "Some of these results are doubtful; see the notes after them.", "values": {"electron_frohlich_coupling": 0.301, "electron_polaron_binding_meV": 3.5, "electron_polaron_mass_m_e": 0.1, "hole_frohlich_coupling": 0.322, "hole_polaron_binding_meV": 3.7, "hole_polaron_mass_m_e": 0.11, "mean_longitudinal_polar_phonon_meV": 12}, "structure": {"cell": {"a": 6.618}, "sites": [["Pb", "4a", 0, 0, 0], ["Po", "4b", 0.5, 0.5, 0.5]], "relaxed_in": "r²SCAN+rVV10", "starting_structure": "a measured one from the Crystallography Open Database"}, "ground_state": {"method": "r²SCAN+rVV10", "program": "dft", "energy_above_hull_meV_per_atom": 0, "magnetic_order": "none"}, "notes_on_the_results": {"notes": ["ε∞ is 35.01 and ε₀ is too large to be sure of, and 1/ε∞ − 1/ε₀, as a mean over directions, is 0.0274. The longitudinal polar modes that screen most lie at about 12 meV.", "Electrons, at L: the conductivity mass is 0.097, and α uses ⟨√m⟩² = 0.10. Summed over the polar modes, α is 0.30, and with a mean phonon of 12 meV the length √(ħ/2mω) is 56.6 Å. The polaron is bound by 3.5 meV, and its mass is 0.10.", "Holes, at L: the conductivity mass is 0.11, and α uses ⟨√m⟩² = 0.12. Summed over the polar modes, α is 0.32, and with a mean phonon of 12 meV the length √(ħ/2mω) is 53.0 Å. The polaron is bound by 3.7 meV, and its mass is 0.11. With the band's anisotropy, the coupling is taken to add to the polaron's mass as α = 0.36 would in a round band. By direction and band, the masses run from about 0.081 to 0.31 or more, so one mass stands for them only roughly.", "The lowest vibration at Γ, at 19 cm⁻¹, is too near zero to tell whether the crystal would distort.", "With so narrow a calculated gap, ε∞ and a light band's mass can be far off, and the polarons' values with them.", "Spin–orbit coupling closes the gap in r²SCAN+rVV10, so these values, which leave it out, may be far off."]}, "run_times": {"this_property": ["r²SCAN+rVV10 finite-difference Γ-point phonons with their ground state (2 atoms, 8×8×8 k-mesh): 15 s on 4 vCPUs (AMD EPYC 9R45).", "r²SCAN+rVV10 finite-difference Γ-point phonons with their ground state (2 atoms, 13×13×13 k-mesh): 4 s on one H100 GPU.", "r²SCAN DFPT permittivity and Born charges with their ground state (2 atoms, 8×8×8 k-mesh, 12×12×12 non-uniform k-mesh for the field's response in a reduced basis): 85 s on 4 vCPUs (Intel Xeon Platinum 8375C).", "r²SCAN+rVV10 single point with band energies, 4 runs (2 atoms, 7×7×7 k-mesh): from 4 s (bands at 35 k-points) to 4 s (bands at 11 k-points) on 4 vCPUs (AMD EPYC), summing to 16 s.", "Together these used 7.7 vCPU-minutes and 4 s of an H100."]}}